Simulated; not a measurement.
{"formula": "CsCeAgSe3", "space_group": "P2_1/m", "property": "electric field gradients and quadrupole couplings", "method": {"name": "r²SCAN+rVV10", "program": "dft", "known_error": "In our tests on 74 crystals, 83 quadrupole couplings of various elements lay typically 10% from the measured ones, and within 25% four times in five, though small ones can be far off."}, "notes": ["The gradients are for atoms at rest. Vzz is the tensor's principal value of largest size. A coupling is the size of eQVzz/h, for the isotope's tabulated quadrupole moment Q (Stone, IAEA, INDC(NDS)-0833, 2021). A site's number counts its element's sites in the structure's order.", "Spin–orbit coupling is left out, which can move the gradients at and beside Ce. In our tests it moved some heavy elements' by next to nothing, and Bi's in Bi₂Se₃ by over half.", "The remaining notes are on the crystal's structure and ground state.", "r²SCAN leaves the 4f electron of trivalent Ce at the Fermi level, which can make an insulator a metal. A partly filled 4f shell has several states in r²SCAN, and a calculation can end in one that is up to 0.1 eV per atom above the lowest.", "r²SCAN+rVV10 puts Cu's and Ag's filled d levels too high, so such a compound's gap is typically 0.6 to 1.1 eV too narrow, and can close."], "caution": "Some of these results are doubtful; see the notes after them.", "values": {"sites": {"Cs": {"Vzz_1e21_V_per_m2": -4.55, "asymmetry": 0.77, "Vzz_axis": "at 42° to its shortest bond (to Se)", "isotope": "133Cs", "quadrupole_coupling_size_MHz": 0.377, "highest_NQR_line_MHz": 0.076}, "Ag": {"Vzz_1e21_V_per_m2": 1.13, "asymmetry": 0.99}, "Ce": {"Vzz_1e21_V_per_m2": null}, "Se1": {"Vzz_1e21_V_per_m2": 10.5, "asymmetry": 0.02}, "Se2": {"Vzz_1e21_V_per_m2": -0.77, "asymmetry": 1.0}, "Se3": {"Vzz_1e21_V_per_m2": -13.3, "asymmetry": 0.62}}}, "structure": {"cell": {"a": 9.27, "b": 4.3, "c": 10.144, "beta": 110.37}, "sites": [["Cs", "2e", 0.2257, 0.25, 0.2625], ["Ag", "2e", 0.0775, 0.25, 0.5967], ["Ce", "2e", 0.6866, 0.25, 0.1552], ["Se", "2e", 0.1199, 0.25, 0.8692], ["Se", "2e", 0.5273, 0.25, 0.8543], ["Se", "2e", 0.7688, 0.25, 0.447]], "relaxed_in": "r²SCAN+rVV10", "starting_structure": "a calculated one from the Alexandria database"}, "ground_state": {"method": "r²SCAN+rVV10", "program": "dft", "energy_above_hull_meV_per_atom": 37, "magnetic_order": "none"}, "notes_on_the_results": {"notes": ["In 10²¹ V/m², Vzz comes out as +7.63 (asymmetry 0.19) at Ce. That isn't given as a value, since the f shell may be partly filled, and this calculation can't be relied on for which of its orbitals are filled.", "Where the asymmetry is near 1, Vzz's sign and axis say little.", "The remaining notes are on the crystal's structure and ground state.", "The crystal lies 37 meV per atom above another structure of this formula, one built by analogy with a form of CsAgUSe₃, in space group Cmcm.", "Its Ce comes out tetravalent, with no moment, which is doubtful in a compound without N, O, F or Cl: in our tests Ce was trivalent in all 30 such compounds that had a gap and a measured structure, though most of their formulas ask for that. So the real crystal, if it exists, may have moments on Ce, and then a narrower gap or none, whatever the method's usual error."]}, "run_times": {"this_property": ["r²SCAN+rVV10 single point with electric field gradients (12 atoms, 120 k-points): 38 s on 16 vCPUs (Intel Xeon)."]}}